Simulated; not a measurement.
{"formula": "C19H14FNO2", "space_group": "P-1", "property": "Bader charges", "method": {"name": "r²SCAN+rVV10, with Bader's analysis of the density", "program": "our DFT code", "known_error": "In our tests on over 100 crystals, our DFT code's and VASP's mean charges of an element differed by 0.01 e in the median, and by about 0.3 e at most, in perchlorates, where our DFT code's match a calculation with all the electrons."}, "notes": ["Sites are numbered by element in the order of the structure's list, and are given only where an element's atoms differ by 0.05 e or more.", "A Bader charge is not an oxidation state: in a salt it's usually smaller, and in an alloy it also counts how the atoms share the space.", "Our own script averages the atoms' charges, and gives any maximum of the density on a bond between two like atoms of a non-metal or metalloid to those atoms.", "The remaining notes are on the crystal's structure and ground state.", "In a crystal of molecules, the gap in r²SCAN+rVV10 was typically 35 to 45% narrower than by G₀W₀ in our tests."], "structure": {"cell": {"a": 9.147, "b": 9.355, "c": 9.756, "alpha": 78.38, "beta": 61.68, "gamma": 73.53}, "sites": [["C", "2i", 0.0049, 0.4466, 0.2272], ["C", "2i", 0.0161, 0.1958, 0.1882], ["C", "2i", 0.029, 0.6498, 0.8408], ["C", "2i", 0.085, 0.3885, 0.3234], ["C", "2i", 0.0953, 0.1381, 0.2847], ["C", "2i", 0.1312, 0.2337, 0.3524], ["C", "2i", 0.2073, 0.1663, 0.462], ["C", "2i", 0.232, 0.7224, 0.2499], ["C", "2i", 0.2513, 0.1284, 0.7528], ["C", "2i", 0.3048, 0.25, 0.4853], ["C", "2i", 0.2891, 0.7375, 0.3539], ["C", "2i", 0.3524, -0.001, 0.8103], ["C", "2i", 0.351, 0.6916, 0.0985], ["C", "2i", 0.418, 0.3349, 0.3747], ["C", "2i", 0.4213, 0.3072, 0.8477], ["C", "2i", 0.4625, 0.7236, 0.3065], ["C", "2i", 0.4812, 0.2699, 0.5787], ["C", "2i", 0.4764, 0.3232, 0.9528], ["C", "2i", 0.4708, 0.655, 0.5685], ["H", "2i", 0.0122, 0.8789, 0.8634], ["H", "2i", 0.031, 0.4331, 0.7938], ["H", "2i", 0.0924, 0.6054, 0.9152], ["H", "2i", 0.1095, 0.4632, 0.3779], ["H", "2i", 0.1273, 0.0187, 0.3116], ["H", "2i", 0.0982, 0.7375, 0.2822], ["H", "2i", 0.1988, 0.7647, 0.4722], ["H", "2i", 0.291, 0.9877, 0.9376], ["H", "2i", 0.2858, 0.3225, 0.8864], ["H", "2i", 0.3487, 0.9002, 0.7689], ["H", "2i", 0.371, 0.5935, 0.623], ["H", "2i", 0.3858, 0.3486, 0.0713], ["H", "2i", 0.4246, 0.3786, 0.2614], ["H", "2i", 0.4848, 0.0047, 0.7644], ["O", "2i", 0.098, 0.1641, 0.8149], ["O", "2i", 0.1929, 0.0406, 0.528], ["N", "2i", 0.3464, 0.2094, 0.6101], ["F", "2i", 0.2965, 0.675, 0.9971]], "relaxed_in": "r²SCAN+rVV10", "starting_structure": "a measured one from the Crystallography Open Database"}, "values": {"mean_charges_e": {"C": 0.17, "H": 0.08, "O": -1.19, "N": -1.3, "F": -0.69}, "charges_of_unlike_sites_e": {"C1": -0.05, "C2": -0.03, "C3": -0.06, "C4": -0.06, "C5": -0.03, "C6": -0.06, "C7": 1.01, "C8": 0.0, "C9": 1.43, "C10": 0.33, "C11": -0.01, "C12": -0.04, "C13": 0.46, "C14": -0.03, "C15": -0.03, "C16": 0.01, "C17": 0.39, "C18": 0.01, "C19": 0.0, "H1": 0.08, "H2": 0.08, "H3": 0.06, "H4": 0.06, "H5": 0.1, "H6": 0.12, "H7": 0.1, "H8": 0.07, "H9": 0.06, "H10": 0.1, "H11": 0.09, "H12": 0.08, "H13": 0.08, "H14": 0.06}, "mean_basin_volumes_Å3": {"C": 10.3, "H": 6.2, "O": 17.9, "N": 11.4, "F": 16.1}}, "ground_state": {"method": "r²SCAN+rVV10", "program": "our DFT code", "energy_above_hull_meV_per_atom": 243, "magnetic_order": "none"}, "notes_on_the_results": {"notes": ["The remaining notes are on the crystal's structure and ground state.", "Its volume ends 9% smaller than in the measured structure from which it began. The calculation leaves out thermal and zero-point expansion."]}, "run_times": {"this_property": ["Our DFT code, r²SCAN+rVV10 single point with Bader charges (74 atoms, 60 k-points): 41 s on 16 vCPUs (AMD EPYC)."]}}